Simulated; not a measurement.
{"formula": "WFeSn", "space_group": "F-43m", "property": "band gap", "method": {"name": "HSE06, without phonons or spin–orbit coupling, but for the values that name the coupling", "program": "dft", "known_error": "In our tests on eight compounds of Cr, Fe, Co or Ni without moments, HSE06's gap was always wider than the measured one, by 0.5 to 2.3 eV, about as much as it lay above plain r²SCAN's."}, "notes": ["The change that spin–orbit coupling makes to the gap is from HSE06 made self-consistent with it."], "structure": {"cell": {"a": 5.844}, "sites": [["W", "4a", 0, 0, 0], ["Fe", "4c", 0.25, 0.25, 0.25], ["Sn", "4b", 0.5, 0.5, 0.5]], "relaxed_in": "r²SCAN", "starting_structure": "a calculated one from the Open Quantum Materials Database"}, "values": {"band_gap_eV": 0.87, "gap_type": "indirect", "valence_top_at": "L", "conduction_bottom_at": "X", "least_direct_gap_eV": 1.67, "least_direct_gap_at": "X", "band_gap_with_spin_orbit_eV": 0.82, "least_direct_gap_with_spin_orbit_eV": 1.4}, "ground_state": {"method": "r²SCAN", "program": "dft", "energy_above_hull_meV_per_atom": 326, "band_gap_eV": 0.4, "band_gap_with_spin_orbit_eV": 0.39, "magnetic_order": "none"}, "run_times": {"this_property": ["HSE06 single point with band energies (3 atoms, 7×7×7 k-mesh, bands at 4 k-points): 12 s on 16 vCPUs (AMD EPYC).", "HSE06 single point (3 atoms, 4×4×4 k-mesh): 6 s on 16 vCPUs (AMD EPYC).", "HSE06+SOC single point (3 atoms, 4×4×4 k-mesh): 11 s on 16 vCPUs (AMD EPYC).", "Together these used 7.7 vCPU-minutes."]}}